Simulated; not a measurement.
{"formula": "BaYAgSeS2", "space_group": "Cmcm", "property": "infrared spectrum", "method": {"name": "r²SCAN+rVV10, from the harmonic vibrations at Γ and the Born charges, with the response to a field in r²SCAN", "program": "dft", "known_error": "In our tests of r²SCAN on 200 measured infrared and Raman lines of 41 crystals, half of the frequencies were within 1.6% and nine in ten within 7%, soft ones worst, but no intensity was compared with a measurement."}, "notes": ["By symmetry, the optical modes are 5Ag + 4B1g + B2g + 5B3g, seen in Raman spectra alone; 6B1u + 6B2u + 4B3u, seen in infrared spectra alone; and 2Au, seen in neither.", "Only a few kinds of bond are examined in naming a mode's motion, so it may also stretch others.", "The lines are at their harmonic, transverse frequencies. Stability away from Γ wasn't calculated. Intensities are areas, averaged over directions and for a mole of the formula as it's written. A relative one has the largest as 100, and is null where symmetry forbids the line. Brackets give the direction of the field that is absorbed. Only the main shares of the kinetic energy are given.", "The remaining notes are on the crystal's structure and ground state.", "r²SCAN+rVV10 puts Cu's and Ag's filled d levels too high, so such a compound's gap is typically 0.6 to 1.1 eV too narrow, and can close."], "values": {"infrared_active_lines": 16, "strongest_line_cm-1": 157, "its_intensity_km_per_mol": 775, "total_intensity_km_per_mol": 1975, "highest_polar_longitudinal_frequency_cm-1": 284, "lines": [{"frequency_cm-1": 38, "symmetry": "B1u (∥ c)", "relative_intensity": 3, "raman_active": false, "kinetic_energy": "Ba 55%, Y 18%"}, {"frequency_cm-1": 48, "symmetry": "B1g", "relative_intensity": null, "raman_active": true, "kinetic_energy": "Ag 48%, Ba 33%, Se 19%"}, {"frequency_cm-1": 51, "symmetry": "Ag", "relative_intensity": null, "raman_active": true, "kinetic_energy": "Ag 48%, Ba 32%, Se 16%"}, {"frequency_cm-1": 63, "symmetry": "B3g", "relative_intensity": null, "raman_active": true, "kinetic_energy": "Ba 87%"}, {"frequency_cm-1": 72, "symmetry": "B3u (∥ a)", "relative_intensity": 0, "raman_active": false, "kinetic_energy": "Ag 46%, Y 32%, S 17%"}, {"frequency_cm-1": 73, "symmetry": "Au", "relative_intensity": null, "raman_active": false, "kinetic_energy": "Y 74%, S 26%"}, {"frequency_cm-1": 81, "symmetry": "B3g", "relative_intensity": null, "raman_active": true, "kinetic_energy": "Ag 78%"}, {"frequency_cm-1": 84, "symmetry": "B1g", "relative_intensity": null, "raman_active": true, "kinetic_energy": "Ba 63%, Ag 33%"}, {"frequency_cm-1": 87, "symmetry": "B3u (∥ a)", "relative_intensity": 0, "raman_active": false, "kinetic_energy": "Ba 65%, Y 20%"}, {"frequency_cm-1": 93, "symmetry": "B1u (∥ c)", "relative_intensity": 0, "raman_active": false, "kinetic_energy": "Ag 52%, Se 27%, Y 18%"}, {"frequency_cm-1": 93, "symmetry": "B2u (∥ b)", "relative_intensity": 0, "raman_active": false, "kinetic_energy": "Ag 59%, Y 21%"}, {"frequency_cm-1": 102, "symmetry": "B1u (∥ c)", "relative_intensity": 7, "raman_active": false, "kinetic_energy": "Y 43%, S 40%, Ba 16%"}, {"frequency_cm-1": 106, "symmetry": "Ag", "relative_intensity": null, "raman_active": true, "kinetic_energy": "Ba 64%, Ag 33%"}, {"frequency_cm-1": 119, "symmetry": "B2u (∥ b)", "relative_intensity": 22, "raman_active": false, "kinetic_energy": "Ba 62%, S 19%, Y 16%"}, {"frequency_cm-1": 154, "symmetry": "B2u (∥ b)", "relative_intensity": 0, "raman_active": false, "kinetic_energy": "Y 63%, Se 20%"}, {"frequency_cm-1": 154, "symmetry": "B3g", "relative_intensity": null, "raman_active": true, "kinetic_energy": "Se 91%"}, {"frequency_cm-1": 157, "symmetry": "B3u (∥ a)", "relative_intensity": 100, "raman_active": false, "kinetic_energy": "S 51%, Y 28%"}, {"frequency_cm-1": 158, "symmetry": "Au", "relative_intensity": null, "raman_active": false, "kinetic_energy": "S 74%, Y 26%"}, {"frequency_cm-1": 168, "symmetry": "B1u (∥ c)", "relative_intensity": 50, "raman_active": false, "kinetic_energy": "Y 59%, Se 39%"}, {"frequency_cm-1": 172, "symmetry": "Ag", "relative_intensity": null, "raman_active": true, "kinetic_energy": "Se 79%", "motion": "stretches Ag–Se"}, {"frequency_cm-1": 173, "symmetry": "B1g", "relative_intensity": null, "raman_active": true, "kinetic_energy": "Se 57%, S 28%", "motion": "stretches Ag–Se"}, {"frequency_cm-1": 180, "symmetry": "B2g", "relative_intensity": null, "raman_active": true, "kinetic_energy": "S 100%"}, {"frequency_cm-1": 183, "symmetry": "B3u (∥ a)", "relative_intensity": 2, "raman_active": false, "kinetic_energy": "Se 64%, S 18%, Ag 16%", "motion": "stretches Ag–Se"}, {"frequency_cm-1": 185, "symmetry": "B1g", "relative_intensity": null, "raman_active": true, "kinetic_energy": "S 70%, Se 22%"}, {"frequency_cm-1": 186, "symmetry": "B2u (∥ b)", "relative_intensity": 11, "raman_active": false, "kinetic_energy": "Se 59%, Y 31%"}, {"frequency_cm-1": 193, "symmetry": "B1u (∥ c)", "relative_intensity": 15, "raman_active": false, "kinetic_energy": "S 53%, Y 41%"}, {"frequency_cm-1": 222, "symmetry": "B3g", "relative_intensity": null, "raman_active": true, "kinetic_energy": "S 88%"}, {"frequency_cm-1": 226, "symmetry": "B2u (∥ b)", "relative_intensity": 31, "raman_active": false, "kinetic_energy": "S 57%, Y 40%"}, {"frequency_cm-1": 235, "symmetry": "Ag", "relative_intensity": null, "raman_active": true, "kinetic_energy": "S 98%"}, {"frequency_cm-1": 257, "symmetry": "B1u (∥ c)", "relative_intensity": 10, "raman_active": false, "kinetic_energy": "S 79%", "motion": "stretches Ag–S"}, {"frequency_cm-1": 267, "symmetry": "B3g", "relative_intensity": null, "raman_active": true, "kinetic_energy": "S 88%", "motion": "stretches Ag–S"}, {"frequency_cm-1": 268, "symmetry": "Ag", "relative_intensity": null, "raman_active": true, "kinetic_energy": "S 93%", "motion": "stretches Ag–S"}, {"frequency_cm-1": 278, "symmetry": "B2u (∥ b)", "relative_intensity": 2, "raman_active": false, "kinetic_energy": "S 86%", "motion": "stretches Ag–S"}]}, "structure": {"cell": {"a": 4.138, "b": 13.875, "c": 10.542}, "sites": [["Ag", "4c", 0, 0.4679, 0.25], ["Ba", "4c", 0, 0.7575, 0.25], ["Y", "4a", 0, 0, 0], ["Se", "4c", 0, 0.0836, 0.25], ["S", "8f", 0, 0.3688, 0.0524]], "relaxed_in": "r²SCAN+rVV10", "starting_structure": "a calculated one from the Open Quantum Materials Database"}, "ground_state": {"method": "r²SCAN+rVV10", "program": "dft", "energy_above_hull_meV_per_atom": 40, "magnetic_order": "none"}, "notes_on_the_results": {"notes": ["The Born charges, as means over directions and each element's atoms, are 0.49 for Ag, 2.93 for Ba, 3.73 for Y, −2.29 for Se and −2.43 for S. A line's dipole needn't follow from the mean Born charges, since their principal values run from 2.49 to 3.62 for Ba, from 2.40 to 4.44 for Y and from −2.80 to −1.95 for S."]}, "run_times": {"this_property": ["r²SCAN+rVV10 finite-difference Γ-point phonons with their ground state (12 atoms, 81 k-points): 48 s on 16 vCPUs (AMD EPYC).", "r²SCAN DFPT permittivity and Born charges with their ground state (12 atoms, 81 k-points, further k-points of its own for the field's response): 36 s on 16 vCPUs (AMD EPYC).", "Together these used 22 vCPU-minutes."]}}